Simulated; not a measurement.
{"material": "amorphous Hf₅₉Ge₂₂Ta₁₉ oxide", "nominal_atomic_percent": {"Ge": 7.11, "Hf": 19.06, "O": 67.69, "Ta": 6.14}, "how_its_cells_were_made": "The learned potential PET-MAD-S 1.6 cooled 6 melts of about 99 atoms (starting temperature 3800 to 4300 K) at 84 to 95 K/ps, with its pressure corrected to DFT's, to 45% of their starting temperature, and then to 300 K in a few ps. VASP, in r²SCAN+rVV10 without spin, then relaxed each glass's atoms and volume at 0 K. Springs kept the hot anions from pairing. So fast a quench leaves more disorder than a real glass has, and the composition may really crystallise or unmix.", "cell": "Number 4 of 6. One cell's values scatter about the glass's.", "atoms_in_the_cell": {"Ge": 7, "Hf": 19, "O": 67, "Ta": 6}, "structure": {"method": "A learned potential's quench, last relaxed in r²SCAN+rVV10 by our DFT code.", "cubic_cell_side_angstrom": 10.779, "positions_angstrom": {"Ge": [[2.62, 2.23, 6.0], [8.05, 7.03, 6.27], [7.2, 0.28, 2.61], [9.42, 2.18, 4.01], [0.79, 10.17, 10.56], [10.59, 2.52, 0.69], [4.97, 10.47, 6.07]], "Hf": [[7.16, 2.71, 6.62], [6.31, 8.6, 10.7], [2.77, 4.4, 0.4], [9.18, 8.34, 3.43], [8.76, 5.73, 0.71], [4.78, 7.72, 7.5], [1.02, 7.03, 1.45], [10.62, 4.63, 6.3], [1.46, 3.87, 3.5], [2.59, 9.31, 3.91], [4.78, 4.9, 5.92], [7.92, 10.38, 5.91], [1.94, 9.49, 7.63], [9.22, 3.58, 9.03], [1.34, 6.36, 8.93], [1.77, 2.47, 8.72], [8.33, 0.52, 9.38], [3.82, 1.48, 2.87], [9.3, 8.19, 9.3]], "O": [[2.97, 4.87, 4.78], [3.23, 3.28, 2.2], [8.71, 1.24, 2.52], [3.86, 0.11, 4.79], [4.36, 5.68, 7.82], [10.63, 2.17, 8.72], [6.38, 6.54, 6.35], [8.69, 7.01, 7.85], [0.42, 0.71, 0.88], [10.56, 6.84, 10.43], [4.23, 2.92, 6.13], [4.0, 9.76, 7.34], [1.96, 8.66, 5.69], [4.73, 4.52, 10.54], [9.92, 10.02, 10.01], [6.36, 0.91, 10.09], [10.57, 5.0, 8.36], [5.35, 7.26, 1.2], [10.0, 4.2, 0.22], [1.29, 8.97, 0.92], [8.23, 1.6, 5.25], [2.08, 0.89, 7.0], [8.07, 7.47, 0.06], [1.49, 2.78, 0.04], [0.39, 9.05, 3.62], [9.08, 1.96, 10.68], [5.35, 5.65, 3.79], [7.69, 9.93, 3.88], [2.33, 6.42, 0.02], [3.92, 0.8, 1.02], [6.15, 9.13, 6.19], [8.6, 3.7, 3.51], [1.57, 3.43, 6.83], [2.09, 0.1, 2.84], [5.87, 7.11, 9.17], [6.51, 3.98, 5.1], [7.36, 7.28, 3.51], [4.51, 8.77, 3.52], [2.23, 4.46, 9.19], [6.05, 4.02, 7.68], [8.82, 8.47, 5.55], [3.73, 1.88, 9.05], [0.09, 2.53, 2.48], [3.94, 6.94, 5.74], [6.69, 9.88, 1.41], [6.22, 0.83, 6.53], [1.23, 6.24, 6.78], [4.69, 9.48, 9.85], [8.91, 10.6, 7.54], [10.68, 3.17, 4.87], [0.61, 5.54, 4.46], [5.81, 1.27, 3.06], [1.93, 10.7, 9.37], [2.87, 7.8, 8.29], [10.37, 0.62, 4.36], [7.33, 5.25, 1.96], [7.82, 2.19, 8.42], [7.64, 4.9, 9.81], [8.81, 5.84, 5.16], [2.26, 7.35, 3.26], [0.43, 8.37, 8.41], [7.56, 9.38, 9.32], [2.36, 2.18, 4.29], [1.4, 5.04, 1.86], [9.46, 9.62, 1.98], [8.85, 3.85, 6.92], [9.85, 6.78, 2.24]], "Ta": [[0.05, 10.76, 2.68], [2.11, 6.59, 5.14], [5.53, 7.33, 2.99], [4.57, 0.57, 10.09], [5.78, 5.16, 9.18], [7.47, 5.09, 3.85]]}}, "density": {"method": "The volume that VASP's r²SCAN+rVV10 gave after the learned potential's quench.", "known_error": "It was 4% from the measured density (root mean square) in 45 oxide glasses and dense films.", "g_per_cm3": 8.03}, "thermal_conductivity": {"method": "Calculated by the harmonic theory of Allen and Feldman, in r²SCAN+rVV10 without spin, by our plane-wave PAW DFT code. That relaxed the cell's atoms again at its volume, to 0.003 eV/Å, and found its force constants by perturbation theory, at 500 eV and Γ. They were interpolated to 4×4×4 wavevectors, with the long-ranged forces of the Born charges. A mode's diffusivity sums its couplings to the others by the heat flux, and we gave that sum's delta function a Gaussian's standard deviation of 1.1 meV, which is four spacings of the lower half of the modes. The modes have Bose–Einstein statistics, and the structure is frozen at every temperature. Anharmonicity, the long free paths of sound waves, any electrons' heat and a film's interfaces are left out.", "known_error": "It usually reads low, and it failed its check on films. For about 55 bulk oxide glasses at room temperature, it gave a median 0.8 of the measured value, and 0.65 to 1.1 for eight in ten. About a quarter of those were measured as diffusivities, which we multiplied by our own heat capacities. For 19 oxide and nitride films the median was 0.8 too, but that range was 0.5 to 1.6, and it predicted the changes between one laboratory's films no better than assuming none. In–Zn and In–Ga–Zn oxides read 0.45 to 0.75, and no oxide of Hf or Zr could be checked. Other temperatures are nearly unchecked, and the cold values can be much lower still, as Si₃N₄'s was at 100 K.", "cautions": ["Some of these results are doubtful; see the notes after them."], "at_300_k_w_per_m_k": 0.737, "along_x_y_and_z_at_300_k_w_per_m_k": [0.701, 0.79, 0.719], "by_temperature_w_per_m_k": {"100 K": 0.371, "150 K": 0.505, "200 K": 0.606, "250 K": 0.681, "300 K": 0.737, "400 K": 0.809, "500 K": 0.85, "600 K": 0.876}, "notes_on_the_results": {"cautions": ["In this cell, some interpolated modes away from Γ are imaginary, and are left out."]}}, "dielectric_response": {"method": "Perturbation theory in r²SCAN+rVV10 by our DFT code, on a shifted 2×2×2 mesh, with the ions' part from the harmonic modes at Γ. One soft mode can dominate that part in a cell.", "known_error": "These weren't themselves checked against measurements. In 356 oxide cells both constants were a median 2% above those of a method in VASP, whose static constant erred by about 25% against measured oxides. That one was 1.6 to 1.8 times too high for five of nine films with much La or Zr, and only 0.4 to 0.6 of the four highest measured constants, those of Nb₂O₅, SrTa₂O₆, LaLuO₃ and a bismuth borate.", "electronic_dielectric_constant": 4.08, "static_dielectric_constant": 15.5, "mean_born_charges_e": {"Ge": 3.83, "Hf": 5.06, "O": -2.31, "Ta": 5.26}}, "run_times": ["r²SCAN+rVV10 relaxation, perturbation theory with a field and Allen–Feldman sums in our DFT code (99 atoms): 763 s on 16 vCPUs (AMD EPYC)."]}